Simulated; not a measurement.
{"formula": "Ag2GaGeTe4", "space_group": "I-4", "property": "relaxed structure and formation energy", "method": {"name": "r²SCAN+rVV10", "program": "dft"}, "notes": ["A learned potential took the relaxation's first steps, and DFT finished it. No distortion of lower symmetry was looked for, except any that an order of spins or orbitals brings, so the crystal may be unstable against one.", "The values with spin–orbit coupling rest on a further run, with no atom moved. All the others leave it out.", "The hull is built from a list of measured and predicted phases of these elements, in the same method. Most of those were relaxed by a learned potential and then loosely by DFT, which in a few left the potential's cell as it was.", "In our tests the cohesive energies of 22 transition metals missed by 0.4 eV per atom on average, and a compound carries its elements' errors in proportion.", "The states at the Fermi level are averaged over about 0.1 eV.", "A label such as Ag1 counts that element's sites, in the structure's order.", "Our list of phases has no other structure of this formula, so none was compared."], "values": {"formation_energy_eV_per_atom": -0.108, "energy_above_hull_meV_per_atom": 75, "cohesive_energy_eV_per_atom": 3.04, "band_gap_eV": 0.0, "states_at_fermi_level_per_eV_per_atom": 0.64, "unenhanced_sommerfeld_coefficient_mJ_per_K2_per_mol_of_atoms": 1.5, "density_g_per_cm3": 5.77, "volume_Å3_per_atom": 31.26, "magnetic_order": "none", "formation_energy_with_spin_orbit_eV_per_atom": -0.103, "band_gap_with_spin_orbit_eV": 0.0, "states_at_fermi_level_with_spin_orbit_per_eV_per_atom": 0.59, "dimensions_of_bonding": 3, "is_polar": false, "nearest_neighbours_Å": {"Ga–Te": 2.64, "Ag–Te": 2.75, "Ge–Te": 2.75}, "neighbours": {"Ag1": "4 Te at 2.78 Å [AgTe₄ tetrahedron, angles 107 to 115°]", "Ag2": "4 Te at 2.75 Å [AgTe₄ tetrahedron]", "Ga": "4 Te at 2.64 Å [GaTe₄ tetrahedron]", "Ge": "4 Te at 2.75 Å [GeTe₄ tetrahedron]", "Te": "1 Ga at 2.64 Å, 2 Ag at 2.75 and 2.78 Å and 1 Ge at 2.75 Å"}, "lowest_mixture_of_other_formulas": [{"formula": "AgGaTe2", "space_group": "I-42d", "share_of_atoms": 0.5, "formation_energy_eV_per_atom": -0.301, "structure_is_from": "the Materials Project"}, {"formula": "Ag8GeTe6", "space_group": "Pna2_1", "share_of_atoms": 0.234, "formation_energy_eV_per_atom": -0.076, "structure_is_by_analogy": true}, {"formula": "GeTe", "space_group": "R-3m", "share_of_atoms": 0.219, "formation_energy_eV_per_atom": -0.069, "structure_is_from": "Alexandria"}, {"formula": "Te", "share_of_atoms": 0.047}], "energy_above_that_mixture_meV_per_atom": 75}, "structure": {"cell": {"a": 6.369, "c": 12.33}, "sites": [["Ag", "2a", 0, 0, 0], ["Ag", "2c", 0, 0.5, 0.25], ["Ga", "2b", 0, 0, 0.5], ["Ge", "2d", 0, 0.5, 0.75], ["Te", "8g", 0.2402, 0.2405, 0.3781]], "relaxed_in": "r²SCAN+rVV10", "before_relaxation": {"source": "a calculated one from the Alexandria database", "space_group": "I-4", "cell": {"a": 6.447, "c": 12.591}, "sites": [["Ag", "2a", 0, 0, 0], ["Ag", "2c", 0, 0.5, 0.25], ["Ga", "2b", 0, 0, 0.5], ["Ge", "2d", 0, 0.5, 0.75], ["Te", "8g", 0.241, 0.2411, 0.3781]]}}, "notes_on_the_results": {"notes": ["Through its 4 Te, each Ag shares corners with 4 Ag (Ag–Te–Ag 107°), 4 Ga and 4 Ge. Through its 4 Te, Ga shares corners with 8 Ag and 4 Ge. Through its 4 Te, Ge shares corners with 8 Ag and 4 Ga.", "The formation energy is relative to fcc Ag, α-Ga, diamond Ge and trigonal Te.", "No lower state came from starting with parallel spins."], "on_the_method": {"known_error": "On compounds with a large volume per atom in our tests, it missed measured formation enthalpies by 0.06 eV per atom and volumes by 1.7% on average. Its competing phases and elements may have used any of our builds. Put on one zero, their energies agreed within 0.13 meV per atom in nine of ten, but about one magnetic run in fifty ended in another state."}}, "run_times": {"relaxation_and_ground_state": ["The learned potential PET-MAD, first guess at the structure, which DFT may not use (8 atoms): 13 s on 4 vCPUs (AMD EPYC).", "r²SCAN+rVV10 single point, 4 runs (8 atoms): from 10 s (128 k-points, light settings) to 22 s (128 k-points, spin-polarised, light settings) on 4 vCPUs (AMD EPYC), summing to 66 s.", "r²SCAN+rVV10 single point (8 atoms, 432 k-points): 12 s on 16 vCPUs (AMD EPYC).", "r²SCAN+rVV10 relaxation (8 atoms, 144 k-points, 5 steps): 10 s on 16 vCPUs (AMD EPYC).", "r²SCAN+rVV10 single point with band energies (8 atoms, 200 k-points, bands at 144 k-points): 18 s on 16 vCPUs (AMD EPYC).", "r²SCAN+rVV10 single point with density of states (8 atoms, 75 k-points, 600-point k-mesh for the density of states): 14 s on 16 vCPUs (AMD EPYC).", "r²SCAN+rVV10+SOC single point with density of states (8 atoms, 75 k-points, 600-point k-mesh for the density of states): 46 s on 16 vCPUs (AMD EPYC).", "Together these used 32 vCPU-minutes."]}}